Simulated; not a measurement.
{"formula": "YSeF", "space_group": "P2_1/m", "property": "Seebeck coefficient against doping and temperature", "of": {"carriers": "holes"}, "method": {"name": "Boltzmann equation at a constant relaxation time, on HSE06's bands with spin–orbit coupling, as our own script fitted them to its levels and r²SCAN's", "program": "The DFT code and BoltzTraP2 26.3.1", "known_error": "In our only tests with gaps over 1 eV in r²SCAN, on three oxides and TiCoSb, whose gaps reach 2.2 eV, it fell short of all 14 measured coefficients, typically by a third. Our checks add no k-points between the lines that a note describes, so a value can occasionally be off by several times what they show, above all where many bands cross near an edge, as in a supercell."}, "notes": ["Each mass is that of one parabolic band with as many holes and the same conductivity or Seebeck coefficient.", "The values without an axis are for grains of all orientations side by side. In so low a symmetry the axes are the conductivity's principal ones, which are found anew at each doping and temperature.", "While one sign of carrier conducts, the coefficient depends on how the relaxation time changes with energy, and not on its length. The second set of values has scattering in proportion to the density of states, which in doped crystals missed measurements by more, nearly always falling short, and sometimes had the wrong sign.", "The highest power factor is sought among the dopings of 10¹⁷ to 10²¹ per cm³ that give the coefficient the carriers' own sign, and leave the Fermi level within 0.5 eV of the gap.", "Doping only moves the Fermi level in the static crystal's bands, which is crude at 10²¹ per cm³. Phonon drag and polarons are left out, and whether the crystal can be so doped or so heated isn't calculated.", "The remaining notes are on the crystal's structure and ground state.", "The gap in r²SCAN is typically 20 to 30% too narrow, by our tests."], "structure": {"cell": {"a": 9.982, "b": 4.086, "c": 13.033, "beta": 104.73}, "sites": [["Y", "2e", 0.0389, 0.25, 0.3799], ["Y", "2e", 0.377, 0.25, 0.8864], ["Y", "2e", 0.5443, 0.25, 0.3726], ["Y", "2e", 0.8831, 0.25, 0.8609], ["Se", "2e", 0.1602, 0.25, 0.9885], ["Se", "2e", 0.3289, 0.25, 0.4819], ["Se", "2e", 0.5868, 0.25, 0.7708], ["Se", "2e", 0.7579, 0.25, 0.2642], ["F", "2e", 0.0859, 0.25, 0.2062], ["F", "2e", 0.5503, 0.25, 0.0444], ["F", "2e", 0.9128, 0.25, 0.6935], ["F", "2e", 1.0189, 0.25, 0.5501]], "relaxed_in": "r²SCAN", "starting_structure": "a calculated one from the Materials Project"}, "values": {"net_doping_per_cm3": [1e+18, 1e+19, 1e+20, 1e+21], "seebeck_coefficient_microvolt_per_K": {"300 K": [456, 263, 99, 24], "600 K": [549, 352, 167, 50], "900 K": [606, 408, 218, 80]}, "seebeck_coefficient_with_scattering_by_density_of_states_microvolt_per_K": {"300 K": [399, 207, 48, -19], "600 K": [487, 290, 108, -7], "900 K": [541, 344, 154, 10]}, "seebeck_coefficient_by_axis_microvolt_per_K": {"best conducting": {"300 K": [460, 267, 107, 18], "600 K": [557, 361, 176, 46], "900 K": [612, 415, 223, 77]}, "second": {"300 K": [449, 255, 87, 46], "600 K": [531, 334, 146, 68], "900 K": [588, 391, 201, 90]}, "third": {"300 K": [445, 250, 69, 42], "600 K": [517, 320, 130, 67], "900 K": [579, 382, 195, 92]}}, "conductivity_over_relaxation_time_1e18_per_ohm_m_s": {"300 K": [0.043, 0.43, 3.6, 16], "600 K": [0.034, 0.33, 2.9, 15], "900 K": [0.026, 0.26, 2.4, 14]}, "conductivity_over_relaxation_time_by_axis_1e18_per_ohm_m_s": {"best conducting": {"300 K": [0.09, 0.89, 7.9, 37], "600 K": [0.074, 0.74, 6.7, 36], "900 K": [0.061, 0.6, 5.6, 34]}, "second": {"300 K": [0.02, 0.19, 1.6, 5.6], "600 K": [0.014, 0.14, 1.1, 4.8], "900 K": [0.01, 0.1, 0.88, 4.6]}, "third": {"300 K": [0.02, 0.19, 1.4, 4.8], "600 K": [0.013, 0.12, 0.97, 4.3], "900 K": [0.0087, 0.085, 0.73, 4.0]}}, "fermi_level_below_the_valence_band_top_eV": {"300 K": [-0.07, -0.01, 0.09, 0.33], "600 K": [-0.21, -0.09, 0.05, 0.31], "900 K": [-0.37, -0.19, 0.0, 0.29]}, "conductivity_mass_in_electron_masses": {"300 K": [0.65, 0.66, 0.78, 1.8], "600 K": [0.83, 0.85, 0.96, 1.9], "900 K": [1.1, 1.1, 1.2, 2.0]}, "seebeck_mass_in_electron_masses": {"300 K": [0.75, 0.75, 0.77, 0.8], "600 K": [0.77, 0.77, 0.77, 0.84], "900 K": [0.8, 0.8, 0.8, 0.92]}, "highest_power_factor_over_relaxation_time_1e10_W_per_m_K2_s": {"300 K": 4.0, "600 K": 8.2, "900 K": 12}, "doping_at_that_power_factor_per_cm3": {"300 K": 4e+19, "600 K": 1e+20, "900 K": 2e+20}, "seebeck_coefficient_at_that_power_factor_microvolt_per_K": {"300 K": 150, "600 K": 167, "900 K": 169}, "gap_of_these_bands_eV": 2.99}, "ground_state": {"method": "r²SCAN", "program": "dft", "energy_above_hull_meV_per_atom": 12, "magnetic_order": "none"}, "notes_on_the_results": {"notes": ["The bands are r²SCAN's, corrected by a fit to HSE06's own levels at 35 k-points. Near the edges the fit misses a point that is left out of it by about 1 meV, on average.", "The bands have a gap of 2.99 eV, against a gap of 2.51 eV in r²SCAN with spin–orbit coupling.", "The sums count the calculated bands' states within 1.2 eV of the band edges, with BoltzTraP2's limit on the Fermi function's argument (fd._FD_XMAX) set to 60. For the second set, our script finds the mean squared velocity at each energy in bins of 0.005 meV, on up to eight randomly shifted k-meshes.", "BoltzTraP2 interpolated the bands from 1,582 k-points that symmetry leaves distinct, and misses further points near the edges by about 1 meV. The crystal's lattice planes lie up to 12.6 Å apart, so each k-point near a band edge was put on a line of 16 across the zone, at right angles to those planes. As a check, the sums were repeated with lines of half as many, and with a Fourier series that is smoother from one line to the next, each time with other random shifts. That changes the given tables of Seebeck coefficients and conductivities by 2% or less, with a coefficient's size taken as at least 86 μV/K and at most 500."]}, "run_times": {"this_property": ["r²SCAN+SOC single point with band energies, 8 runs (24 atoms, 18 k-points): from 23 s (bands at 5 k-points) to 79 s (bands at 46 k-points) on 16 vCPUs (AMD EPYC), summing to 8.0 min.", "Gaussian-process model of a hybrid's correction to the bands, 3 runs: 1 to 2 s each on 4 vCPUs (AMD EPYC), summing to 5 s.", "HSE06+SOC single point with band energies, 5 runs (24 atoms, 8 k-points, bands at 6 k-points, light settings): 2.1 to 2.5 min each on 32 vCPUs (AMD EPYC), summing to 11 min.", "r²SCAN+SOC single point with band energies, 24 runs (24 atoms, 18 k-points): from 58 s (bands at 54 k-points) to 9.6 min (bands at 55 k-points) on 16 vCPUs (Intel Xeon), summing to 73 min.", "BoltzTraP2, band interpolation and Boltzmann transport, 3 runs (24 atoms, 16 bands): from 17 s (798 irreducible k-points) to 36 s (1,582 irreducible k-points) on 4 vCPUs (AMD EPYC), summing to 82 s.", "Together these used 28 vCPU-hours."]}}